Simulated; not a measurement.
{"formula": "IrSiS", "space_group": "P2_1/c", "property": "point defect", "of": {"defect": "Br on S's site"}, "method": {"name": "r²SCAN supercell at one k-point, searched from several starting structures in PBEsol, corrected for its size, and set against HSE06's band edges", "program": "VASP 6.6.1, with our DFT code for the band edges and the permittivity, and pydefect 0.10.1 for the correction"}, "notes": ["Charges from +1 to −1 were calculated, in a supercell of 72 atoms whose images lie 11.2 Å apart. There, at one mean-value k-point, away from Γ, VASP relaxed ten defect structures with PBEsol, and then, with r²SCAN, the best at each charge that the defect held. A relaxation stops, often at its first step in the second functional, once it is predicted to gain under 4 meV more in the first or 8 meV in the second, and that gain is counted. One that runs out of steps may have up to 50 meV left. The size correction (after Kumagai and Oba) uses a static permittivity of 15.9 to 17.2 by axis.", "Br₂ is taken as no richer than at 1000 K and 1 bar, and all else is at 0 K.", "Only the nearest neighbours are listed, so longer bonds may be left out.", "The remaining notes are on the crystal's structure and ground state.", "The gap in r²SCAN is typically 20 to 30% too narrow, by our tests."], "caution": "Some of these results are doubtful; see the notes after them.", "structure": {"cell": {"a": 5.861, "b": 5.896, "c": 5.954, "beta": 111.6}, "sites": [["Ir", "4e", 0.2283, 0.005, 0.2079], ["Si", "4e", 0.1606, 0.1304, 0.8164], ["S", "4e", 0.3392, 0.6126, 0.1355]], "relaxed_in": "r²SCAN", "starting_structure": "a guess, made by putting other elements into another crystal's structure, and relaxing or resizing it with learned potentials"}, "values": {"host_band_gap_eV": 1.81, "stable_charges": [1, 0], "further_charges_may_be_stable": true, "transition_levels": [{"charges": "+1/0", "above_valence_band_eV": 1.78, "below_conduction_band_eV": 0.04, "kind": "shallow donor"}], "formation_energy_with_fermi_level_at_valence_band_top_eV": {"+1": 1.11, "0": 2.89}, "formation_energy_with_fermi_level_in_mid_gap_eV": 2.02, "growth_for_these_energies": {"favours_the_defect": "most", "chemical_potentials_from_elements_at_0_K_eV": {"Br": -1.08, "S": -0.7}, "in_equilibrium_with": ["Br₂ gas at 1000 K and 1 bar", "solid IrSi from the Materials Project"]}}, "ground_state": {"method": "r²SCAN", "program": "our DFT code", "energy_above_hull_meV_per_atom": 0, "magnetic_order": "none"}, "notes_on_the_results": {"notes": ["Aligned by the mean electrostatic potential, HSE06's valence-band top lies 0.35 eV below r²SCAN's, and its conduction-band bottom 0.18 eV above r²SCAN's, whose gap is 1.28 eV with the supercell's settings. These values leave out spin–orbit coupling, which narrows the ground state's gap by 0.08 eV. Unless it is said below, a deep level stays put while those edges move, so its depth changes by that edge's shift.", "The level (+1/0) is shallow: no deeper state of its electron was found by a search that began in PBEsol, and a hydrogen-like model with a calculated band mass of 0.71 free-electron masses binds it by roughly 0.035 eV.", "At a charge of +1, it has 1 Si at 2.47 Å and 3 Ir at 2.55 to 2.60 Å, where S had 1 Si at 2.27 Å and 3 Ir at 2.44 to 2.48 Å.", "This method can miss carriers that trap themselves on low-spin Co in its oxides, so it may miss one on Ir here, and a shallow level may in truth be deep. At a charge of −1 the extra electrons spread widely from each of the search's usual starting structures that settled in PBEsol, whose conduction band lies too low. So four distorted starting structures were relaxed again at a k-point where that band lies 0.29 eV higher. The lowest structure that kept those electrons localised gave no such state back at the usual k-point, with its atoms held. A DX centre isn't ruled out."], "on_the_method": {"known_error": "Twenty donors' levels were 0.15 eV from measured ones on average, but the seven deeper than 0.1 eV were 0.4 off and the worst 1.4; formation energies were 0.5 eV off for Schottky and Frenkel pairs, nearly all in halides, and a like calculation of neutral oxygen vacancies was 0.8 eV off."}}, "run_times": {"this_property": ["Our DFT code, r²SCAN single point (12 atoms, 48 k-points): 5 s on 4 vCPUs (AMD EPYC).", "Our DFT code, HSE06 single point with band energies (12 atoms, 80 k-points, bands at 7 k-points): 2.7 min on 16 vCPUs (Intel Xeon).", "Our DFT code, r²SCAN single point with band energies (12 atoms, 96 k-points, bands at 4 k-points): 16 s on 4 vCPUs (Intel Xeon).", "Our DFT code, r²SCAN DFPT Γ-point phonons, permittivity and Born charges with their ground state (12 atoms, 128 k-points, further k-points of its own for the field's response): 1.7 min on 16 vCPUs (AMD EPYC).", "pydefect, finite-size charge corrections, 10 runs: 2 to 5 s each on 4 vCPUs (AMD EPYC), summing to 26 s.", "Its runs, timed or not, include those on the perfect crystal, and any on an element, but not those behind its hull of competing phases."]}}